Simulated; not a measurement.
{"formula": "Nb6RuIr5", "space_group": "C2/m", "property": "orbital make-up of the electronic states", "method": {"name": "r²SCAN, with Löwdin's projections of the states", "program": "our DFT code", "known_error": "In our tests on 61 crystals, our DFT code and VASP agreed within 0.05 eV on a centre and 1 point on a share nine times in ten, but another choice of orbitals often changes a share by 10 to 60% of itself, and typically moves a centre by 0.1 eV, or by 0.3 for an early metal's d and 0.7 for a metal's p."}, "notes": ["Our DFT code projects the states on free atoms' orbitals, made orthogonal by Löwdin's method, and our own script averages over energy, so counts and shares are approximate.", "A shell's centre is the mean energy of the middle 80% of its filled states, over all its element's atoms, and its marks are the means around their 10% and 90% points. Its count includes its share of the bonds, so a formally empty shell has one too.", "Energies are from the Fermi level, and states are counted down to −12 eV, or −17 for Nb 4d. A shell may have gaps between its marks, so its centre is a mean and needn't be a level. Weight in a distant band can pull a mark far out, and the centre too.", "Densities of states are of both spins, and are converged to about 5%, except beside narrow peaks and in dips. Those at the Fermi level are averaged over about 0.1 eV, so beside a steep edge they take in its tail.", "The rest of the states lies in shells that aren't named, such as most elements' outer s, or in no orbital, as between the atoms. Most metals' empty p shells aren't projected on, so their neighbours' counts and shares take in part of that weight.", "These states are calculated without spin–orbit coupling, which would split Ir 5d."], "values": {"filled_shells": {"Nb 4d": {"electrons_per_atom": 4.2, "centre_eV": -2.7, "lower_mark_eV": -5.3, "upper_mark_eV": -0.4}, "Ru 4d": {"electrons_per_atom": 7.3, "centre_eV": -2.43, "lower_mark_eV": -4.6, "upper_mark_eV": -0.6}, "Ir 5d": {"electrons_per_atom": 7.9, "centre_eV": -3.25, "lower_mark_eV": -5.1, "upper_mark_eV": -1.1}}, "states_at_the_fermi_level_per_eV_per_atom": 0.82, "mean_states_per_eV_per_atom_in_ranges_from_the_fermi_level": {"−1.5 to 0 eV": 0.98, "−0.3 to 0 eV": 0.91, "0 to 0.3 eV": 0.78, "0 to 1.5 eV": 0.56}, "shares_at_the_fermi_level_percent": {"Nb 4d": 57, "Ir 5d": 23, "Ru 4d": 8, "the rest": 12}, "states_at_the_fermi_level_per_eV_per_atom_of_its_element": {"Nb 4d": 0.94, "Ru 4d": 0.76, "Ir 5d": 0.44}}, "structure": {"cell": {"a": 13.812, "b": 5.758, "c": 4.787, "beta": 93.36}, "sites": [["Nb", "4g", 0, 0.2491, 0], ["Nb", "8j", 0.166, 0.2495, 0.6623], ["Ru", "2c", 0, 0, 0.5], ["Ir", "2d", 0, 0.5, 0.5], ["Ir", "4i", 0.1678, 0, 0.1628], ["Ir", "4i", 0.3337, 0, 0.835]], "relaxed_in": "r²SCAN", "starting_structure": "a calculated one from the Alexandria database"}, "ground_state": {"method": "r²SCAN", "program": "our DFT code", "energy_above_hull_meV_per_atom": 47, "magnetic_order": "none"}, "notes_on_the_results": {"notes": ["Within 1.5 eV of the Fermi level the density of states, per eV and atom and averaged over about 0.1 eV, is highest (1.23) at −0.55 eV. Within 1.5 eV of the Fermi level it is lowest (0.36) at +1.25 eV."]}, "run_times": {"this_property": ["Our DFT code, r²SCAN single point with density of states (12 atoms, 392 k-points, 2,366-point k-mesh for the density of states): 60 s on 16 vCPUs (AMD EPYC)."]}}